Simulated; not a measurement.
{"formula": "Ba2Pt4GeAs3", "space_group": "P-4m2", "property": "plasma frequency and Fermi velocity", "method": {"name": "r²SCAN", "program": "The DFT code and BoltzTraP2 26.3.1", "known_error": "In our tests on 28 metals, its plasma frequencies missed the measured ones by 13% in the median and were mostly too high, most of all in the magnets Fe and FeSn, at 1.7 and 2.6 times the measured."}, "notes": ["BoltzTraP2 interpolated the bands from 252 irreducible k-points. The sums over the Fermi surface are at 300 K, without spin–orbit coupling. The plasma frequency is Drude's, unscreened. All electrons are taken to have one mean free path λ, which isn't calculated. Correlations that make electrons heavier are left out."], "values": {"plasma_frequency_eV": 4.02, "rms_fermi_velocity_1e5_m_per_s": 4.77, "resistivity_times_mean_free_path_1e-16_ohm_m2": 15.9, "lowest_plasma_frequency_eV": 2.26, "highest_plasma_frequency_eV": 4.66, "resistivity_times_mean_free_path_along_best_axis_1e-16_ohm_m2": 12.0, "resistivity_times_mean_free_path_along_worst_axis_1e-16_ohm_m2": 43.5}, "structure": {"cell": {"a": 4.553, "c": 10.141}, "sites": [["Ba", "2g", 0, 0.5, 0.2522], ["Pt", "1a", 0, 0, 0], ["Pt", "1b", 0.5, 0.5, 0], ["Pt", "2g", 0, 0.5, 0.6139], ["Ge", "1c", 0.5, 0.5, 0.5], ["As", "1d", 0, 0, 0.5], ["As", "2g", 0, 0.5, 0.877]], "relaxed_in": "r²SCAN", "starting_structure": "a calculated one from the Alexandria database"}, "ground_state": {"method": "r²SCAN", "program": "dft", "energy_above_hull_meV_per_atom": 90, "magnetic_order": "none"}, "notes_on_the_results": {"notes": ["The plasma frequency is 4.66 eV in the ab plane and 2.26 along c, with a root mean square of 4.02. On their own k-mesh, these sums have 0.57 states per eV and atom at the Fermi level.", "The resistivity times λ is 12.0 × 10⁻¹⁶ Ω m² in the ab plane and 43.5 along c, with a harmonic mean of 15.9."]}, "run_times": {"this_property": ["r²SCAN single point with band energies (10 atoms, 216 k-points, bands at 50 k-points): 57 s on 4 vCPUs (Intel Xeon).", "r²SCAN single point with band energies, 4 runs (10 atoms, 216 k-points): from 25 s (bands at 105 k-points) to 65 s (bands at 320 k-points) on 16 vCPUs (Intel Xeon), summing to 3.6 min.", "BoltzTraP2, band interpolation and Boltzmann transport, 3 runs (10 atoms): from 4 s (5 bands, 50 irreducible k-points) to 6 s (6 bands, 105 irreducible k-points) on 4 vCPUs (AMD EPYC), summing to 15 s.", "Together these used 62 vCPU-minutes."]}}